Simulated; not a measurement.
{"fragment": "Cu(dmap)2", "formula": "CuC10H24N2O2", "covered_by": "O*, 20 in the cell, or 10.9 a nm²", "abbreviations": {"dmap": "1-dimethylamino-2-propoxide, C5H12NO"}, "face": "θ-CuAl₂(001)", "about": "Part of a network of reactions for the thermal atomic layer deposition of CuAl2 on itself. The slab was cut from the crystal at rev-vdW-DF2's lattice (a = 6.044, c = 4.870 Å), and is 7.1 Å thick, with its lowest 55% of atoms held and Al outermost. In rev-vdW-DF2 it had the lowest surface energy of 29 endings of 9 low-index faces that aren't polar, each in its smallest cell, at chemical potentials midway between those of the film's equilibria with its two neighbouring solids. In rev-vdW-DF2's tests of this slab with Cl, CO and an adatom, a finer k-mesh than the energies' moved an energy of adsorption by up to 0.07 eV (5.8%), a wider cell (where the site was the same) by 0.02 eV (1.8%), and more held layers by 0.10 eV (8.0%), where the percentages are of those energies' mean size. The film is taken to be this form of the crystal, though it may grow in another, or be amorphous.", "method": "Plane-wave PAW DFT in our DFT code. rev-vdW-DF2 made the structures and vibrations, from starts that learned potentials proposed, and r²SCAN+rVV10, optB88-vdW and RPBE are single points on those structures. optB88-vdW is close kin to rev-vdW-DF2, so their agreement shows little. RPBE has no dispersion, so it binds large fragments too weakly, to the slab and to each other. A star marks what is adsorbed. Energies are electronic, with no zero-point energy unless they say so. PET-MAD ran with D3 dispersion. The slab is Al80Cu30, with its lowest 60 atoms held, in a cell of 1.83 nm² by 27.5 Å, with a dipole correction. Its k-mesh is 2×2 shifted for structures and 3×3 for energies, which are extrapolated from a Gaussian smearing of 0.2 eV. Each energy had a search for lower electronic states. rev-vdW-DF2's also tested for a magnet, and the other methods have spin only where it found one. In a bond or a structure the slab's atoms are marked (s) and the layer's (l), and z is from the slab's highest atom under the layer alone. Atoms count as bonded within 1.22 times the sum of their covalent radii plus 0.1 Å, and hollows of different stacking aren't told apart. Wavenumbers are with the slab held still, so by the reduced mass the stretch of a bond to one of its atoms is too low, by up to about half where that atom is much the lighter. The layer is held still too, so the stretch of a heavy atom's bond to one of its light atoms can be several times too low. The layer's copies are spectators, and whatever the equation names is added to them. Every structure has that same count, which stay whole on the slab but are arranged anew, and its energy is taken against the layer alone, as its own search arranged it, which needn't be the lowest way. What is added can squeeze the spectators into the rest of a small cell, which can cost more than on a wide face at this coverage. Only a metal atom that is added, bare or in a complex, may bond to spectators, and not if one of its ligands is their like. Any other bond to one counts as another species, and so as another step. Whether such a layer would form, or last at a process's temperature, isn't tested here.", "the_layer_alone_in_rev-vdW-DF2": {"copies_by_their_bonds": {"O to 3 Al": 16, "O to 2 Al and 1 Cu": 3, "O to 4 Al": 1}, "copies_under_a_slab_atom": 1, "it_rebuilds_the_face": "It moves atoms of the slab by up to about 1.0 Å."}, "known_errors": ["Against 9 binding energies of H, O and small molecules on Ru, Rh and Ir, derived from measurements, the mean absolute error was 0.33 eV (29% of the mean size) in rev-vdW-DF2, 0.49 (43%) in r²SCAN+rVV10, 0.33 (29%) in optB88-vdW and 0.29 (25%) in RPBE. In rev-vdW-DF2, all of them were too strong. RPBE's error is mostly that of NH₃ and two alkanes, which it binds too weakly or not at all. In rev-vdW-DF2, 7 differences between them of over 0.2 eV (0.61 on average) were 25% off, and 100% had the right sign. So rev-vdW-DF2 missed our pass mark (0.2 eV and 25%, with differences under 50% off and 85% right in sign). Trends between faces are barely tested. No measured case had a halogen, a precursor or a large ligand, or was on Mo or a compound.", "In all 26 whole reactions that were checked against tabulated enthalpies (of metal halides, carbonyls and RuO₄), all four methods put the way from the gaseous precursor to the film too far uphill, by a mean 1.6 to 1.9 eV a molecule (47% to 57% of the mean size). Their spread doesn't show this error, and how it's shared among the steps is unknown.", "That check is of clean faces. Among spectators only two values were checked, water's binding among O on Ru and CO's barrier to burning among O on Rh (with 0.44 of a layer, against the measured 0.5), and the mean absolute error was 0.18 eV (20% of the mean size) in rev-vdW-DF2, 0.33 (37%) in r²SCAN+rVV10, 0.18 (21%) in optB88-vdW and 0.27 (30%) in RPBE. These are too few for a pass.", "A lower arrangement may exist. A fragment that is no step's reactant has seldom had such a start.", "Of 161 random states and tops on covered faces, a search twice as long from another seed found one lower by over 0.1 eV for 29 (18%), by 1.12 eV at most, and only a higher one for 25. It found one for 1 of the 2 that had none.", "In 14 random cases with no spin in the narrower cells, VASP's r²SCAN+rVV10 gave the saddles' heights over their two ends within 0.008 eV of this program's on average (1.0% of their mean size), and 0.04 eV at worst."], "search": "The learned potential PET-MAD relaxed 112 starts, and then 64 changes to the lowest. The starts brought the free molecule down onto the layer or into a hole in it, or took its poses from the clean face, so a lower form may lie behind a barrier. One more had DFT's state on the clean face, held while the spectators settled. Some were set aside, as it broke up (21 starts); one of the slab's atoms left its site (17 starts); two spectators came within bonding distance (6 starts). Another learned potential relaxed the lowest again. DFT relaxed 5 of the proposed structures.", "reaction": "Cu(dmap)2(g) → Cu(dmap)2*", "its_energy_eV": {"covered": {"rev-vdW-DF2": -3.76, "r²SCAN+rVV10": -3.88, "optB88-vdW": -4.43, "RPBE": -1.7, "range": "2.73 eV, 79% of their mean size (0.67 eV without RPBE)", "signs": "agree"}, "clean": {"rev-vdW-DF2": -4.84, "r²SCAN+rVV10": -5.05, "optB88-vdW": -5.02, "RPBE": -2.65}}, "rise_from_the_clean_face_eV": {"r²SCAN+rVV10": 1.17, "optB88-vdW": 0.58, "RPBE": 0.95, "signs": "agree"}, "entrance": "PET-MAD pressed the molecule through the layer onto the slab and lifted it off in several ways, and DFT relaxed only the highest point of the lowest one or two, with the height of its centre held and springs that keep its bonds from stretching far, which can raise it. A point whose layer then moved by over 0.8 Å is passed over, so the easiest way in may be lower. It lay 3.2 Å from the slab, and at -0.52 eV against the free molecule in rev-vdW-DF2. So no clear barrier over the gas was seen, but the potential may hide one further in. The layer moved by up to 0.4 Å in that relaxation, so a point further in may lie higher.", "in_rev-vdW-DF2": {"bonded": "Cu to 1 Al; O to 1 Al (×2); Cu to a spectator's O", "bonded_on_the_clean_face": "Cu to 4 Al and 1 Cu; O to 1 Al; N to 1 Al; O to 2 Al", "bonds_to_the_slab_Å": {"Cu1–Al(s)": [2.76], "O8–Al(s)": [1.77], "O27–Al(s)": [1.77]}, "own_bonds_Å": {"C2–C6": 1.53, "C6–O8": 1.42, "C6–C9": 1.53, "Cu1–N12": 2.32, "C9–N12": 1.48, "N12–C13": 1.47, "N12–C17": 1.47, "C21–C25": 1.53, "C25–O27": 1.41, "C25–C28": 1.53, "Cu1–N31": 2.02, "C28–N31": 1.49, "N31–C32": 1.48, "N31–C36": 1.48}, "bader_charge_e": -0.84, "bader_charges_e": {"Cu1": 0.65, "C2": 0.01, "C6": 0.55, "O8": -1.32, "C9": 0.3, "N12": -0.94, "C13": 0.32, "C17": 0.3, "C21": 0.02, "C25": 0.57, "O27": -1.32, "C28": 0.3, "N31": -0.93, "C32": 0.3, "C36": 0.29}, "work_function_eV": {"the_layer_alone": 4.24, "with_it": 3.33}, "to_the_nearest_spectators_Å": ["Cu1–O(l) 2.01", "H19–O(l) 2.28", "H38–O(l) 2.76"], "structure_Å": "Cu1 0.00 0.00 2.20; C2 3.65 -2.49 3.08; H3 3.79 -3.04 4.02; H4 4.52 -1.84 2.92; H5 3.62 -3.22 2.26; C6 2.37 -1.66 3.15; H7 2.44 -1.03 4.06; O8 2.20 -0.77 2.05; C9 1.13 -2.56 3.27; H10 1.31 -3.38 4.00; H11 0.95 -3.01 2.29; N12 -0.07 -1.79 3.66; C13 -0.05 -1.55 5.11; H14 0.86 -1.02 5.41; H15 -0.92 -0.95 5.40; H16 -0.09 -2.51 5.67; C17 -1.30 -2.54 3.36; H18 -2.18 -1.90 3.56; H19 -1.31 -2.83 2.31; H20 -1.37 -3.47 3.97; C21 -3.81 1.79 4.11; H22 -3.83 0.89 4.73; H23 -3.82 2.68 4.76; H24 -4.72 1.81 3.49; C25 -2.58 1.77 3.19; H26 -2.61 2.70 2.58; O27 -2.59 0.63 2.37; C28 -1.31 1.80 4.05; H29 -1.30 2.74 4.64; H30 -1.33 0.95 4.75; N31 -0.05 1.71 3.27; C32 1.10 1.74 4.21; H33 1.16 2.72 4.72; H34 0.99 0.96 4.96; H35 2.03 1.57 3.64; C36 0.08 2.89 2.38; H37 0.01 3.83 2.96; H38 -0.70 2.87 1.62; H39 1.06 2.85 1.89; Al(s) -0.07 0.69 -0.48; Al(s) 2.64 -1.09 0.36; Al(s) -3.20 0.68 0.71; O(l) -0.13 -0.89 0.40; O(l) -1.40 -3.70 0.20; O(l) -2.18 4.63 0.10"}, "notes": ["Cu(dmap)2* is bound differently on the clean face (Cu to 4 Al and 1 Cu; O to 1 Al; N to 1 Al; O to 2 Al), so the two faces' values are of unlike states."], "doubts": ["Some of these results are doubtful; see the notes after them."], "notes_on_the_results": {"doubts": ["Cu(dmap)2*, with the layer, moves an atom of the slab by about 1.58 Å, so it doesn't simply lie on the face as that was cut.", "In rev-vdW-DF2 3 of 5 starts of Cu(dmap)2* didn't stay as they were. The lowest of those became Cu* + 2 dmap*, 1.69 eV below the given state, which may be short-lived.", "On PET-MAD 35 of 112 starts of Cu(dmap)2* broke up, so it may split where it reaches the slab, as most of those starts put it in a ready hole in the layer. Its state is only the lowest that stayed whole.", "Cu(dmap)2* on the clean face is 0.27 eV higher in rev-vdW-DF2 in the lowest pose found with no bond past the usual limit."]}, "run_times": ["a search for a fragment's layers with the learned potential PET-MAD (145 atoms): 3,817 s on 16 vCPUs (AMD EPYC).", "anneals by molecular dynamics, and relaxations with a learned potential, and not DFT (130 atoms): 143 s on one shared H100.", "relaxations with a learned potential, and not DFT, 2 runs (130 to 169 atoms): 1 to 2 s each on one shared H100.", "rev-vdW-DF2 relaxation of a slab in our DFT code, 10 runs (130 to 169 atoms): 97 to 1,507 s each on 16 vCPUs (AMD EPYC, Intel Xeon).", "rev-vdW-DF2 single point on a slab in our DFT code, with a search for lower electronic states, 5 runs (130 atoms): 43 to 292 s each on 16 vCPUs (AMD EPYC).", "a search for a fragment's poses with the learned potential PET-MAD (149 atoms): 1,717 s on 16 vCPUs (AMD EPYC).", "a search for a fragment's poses among spectators with the learned potential PET-MAD (169 atoms): 3,091 s on 16 vCPUs (AMD EPYC).", "a search for spectators' places around a held fragment with the learned potential PET-MAD (169 atoms): 1,192 s on 16 vCPUs (Intel Xeon).", "r²SCAN+rVV10 single point on a slab in our DFT code, with a search for lower electronic states, 3 runs (130 to 169 atoms): 275 to 508 s each on 16 vCPUs (AMD EPYC, Intel Xeon).", "optB88-vdW single point on a slab in our DFT code, with a search for lower electronic states, 3 runs (130 to 169 atoms): 77 to 98 s each on 16 vCPUs (AMD EPYC).", "RPBE single point on a slab in our DFT code, with a search for lower electronic states, 3 runs (130 to 169 atoms): 82 to 301 s each on 16 vCPUs (AMD EPYC, Intel Xeon).", "a run of our DFT code that needed more memory (169 atoms): 278 s on 16 vCPUs (AMD EPYC).", "rev-vdW-DF2 single point on a slab in our DFT code, with a search for lower electronic states, 2 runs (169 atoms): 202 to 446 s each on 32 vCPUs (AMD EPYC, Intel Xeon).", "rev-vdW-DF2 force constants of an adsorbate by finite differences in our DFT code, 7 runs (169 atoms): 983 to 1,914 s each on 16 vCPUs (AMD EPYC, Intel Xeon).", "rev-vdW-DF2 relaxation with a molecule's height held in our DFT code, with the learned potential PET-MAD choosing the steps, 2 runs (169 atoms): 747 to 2,479 s each on 16 vCPUs (Intel Xeon).", "r²SCAN+rVV10 single point on a slab in our DFT code, with a search for lower electronic states (169 atoms): 355 s on 32 vCPUs (Intel Xeon).", "optB88-vdW single point on a slab in our DFT code, with a search for lower electronic states (169 atoms): 406 s on 32 vCPUs (Intel Xeon).", "RPBE single point on a slab in our DFT code, with a search for lower electronic states (169 atoms): 290 s on 32 vCPUs (AMD EPYC)."]}